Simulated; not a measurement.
{"formula": "NiCo2O4", "space_group": "Imma", "property": "relaxed structure and formation energy", "method": {"name": "r²SCAN+U (U = 2.4 eV on Ni and 2.3 eV on Co)", "program": "dft", "known_error": "On oxides and halides with a U in our tests, it missed measured formation enthalpies by 0.03 eV per atom and volumes by 1% on average. Its competing phases and elements may have used any of our builds. Put on one zero, their energies agreed within 0.13 meV per atom in nine of ten, but about one magnetic run in fifty ended in another state."}, "notes": ["The hull is built from a list of measured and predicted phases of these elements, in the same method. Most of those were relaxed by a learned potential and then loosely by DFT, which in a few left the potential's cell as it was.", "The energies of the metals with a U, and of O₂, F₂ and Cl₂, each have a shift that is fitted to measured formation enthalpies.", "A label such as Co1 counts that element's sites, in the structure's order.", "The formation energy is relative to Ni's fitted energy, Co's fitted energy and O₂'s fitted energy.", "Its gap is called direct or indirect in the zone of the magnetic cell, which is twice as large as the crystal's primitive cell and folds its bands.", "In our tests on oxides of divalent Mn or Ni, the gap in r²SCAN with a U was mostly too narrow, by up to 1.8 eV.", "r²SCAN+U can choose the wrong magnetic order, or give one to a crystal that really has none.", "With a U, an order of the d orbitals can distort a crystal far more than it really does."], "caution": "Some of these results are doubtful; see the notes after them.", "structure": {"cell": {"a": 5.683, "b": 5.911, "c": 7.804}, "sites": [["Ni", "4e", 0, 0.25, 0.6383], ["Co", "4a", 0, 0, 0], ["Co", "4c", 0.25, 0.25, 0.25], ["O", "8h", 0, 0.0377, 0.2427], ["O", "8i", 0.2207, 0.25, 0.0058]], "relaxed_in": "r²SCAN+U (U = 2.4 eV on Ni and 2.3 eV on Co)", "before_relaxation": {"source": "a calculated one from the Materials Project", "space_group": "C2/c", "cell": {"a": 8.611, "b": 7.532, "c": 6.032, "beta": 131.95}, "sites": [["Ni", "4e", 0, 0.4024, 0.25], ["Co", "4a", 0, 0, 0], ["Co", "4c", 0.25, 0.25, 0], ["O", "8f", 0.0124, 0.2554, 0.9844], ["O", "8f", 0.2161, 0.0031, 0.9607]]}}, "values": {"formation_energy_eV_per_atom": -1.209, "energy_above_hull_meV_per_atom": 20, "band_gap_eV": 2.24, "gap_is_direct": false, "least_direct_gap_eV": 2.31, "density_g_per_cm3": 6.1, "volume_Å3_per_atom": 9.36, "magnetic_order": "antiferromagnetic", "kind_of_order_is_decided_in_this_method": true, "net_moment_μB_per_formula_unit": 0.0, "dimensions_of_bonding": 3, "is_polar": false, "nearest_neighbours_Å": {"Co–O": 1.9, "Ni–O": 1.94}, "neighbours": {"Ni": "4 O (2 at 1.94 and 2 at 1.95 Å) [NiO₄ tetrahedron, angles 106 to 123°]", "Co1": "6 O (2 at 1.91 and 4 at 1.94 Å) [CoO₆ octahedron, angles 81 to 99°]", "Co2": "6 O (4 at 1.90 and 2 at 1.91 Å) [CoO₆ octahedron, angles 83 to 97°]", "O1": "3 Co (2 at 1.90 and 1 at 1.91 Å) and 1 Ni at 1.94 Å", "O2": "3 Co (1 at 1.91 and 2 at 1.94 Å) and 1 Ni at 1.95 Å"}, "shortest_distances_of_other_pairs_Å": {"Co–Co": 2.83, "Ni–Co": 3.19, "Ni–Ni": 3.33}, "lowest_mixture_of_other_formulas": [{"formula": "Co3O4", "space_group": "Fd-3m", "share_of_atoms": 0.667, "formation_energy_eV_per_atom": -1.309, "structure_is_from": "the Materials Project"}, {"formula": "Ni7O8", "space_group": "Fm-3m", "share_of_atoms": 0.306, "formation_energy_eV_per_atom": -1.166, "structure_is_from": "our own calculations"}, {"formula": "O2", "share_of_atoms": 0.027}], "energy_above_that_mixture_meV_per_atom": 20}, "measured": ["Measured on NiCo2O4 (spinel, Fd-3m): density 5.99 g/cm³ (powder, theoretical (X-ray) density).", "Measured on NiCo2O4 (spinel, Fd-3m): density 6.015 g/cm³ (X-ray density).", "Measured on NiCo2O4 (spinel, Fd-3m): saturation moment per atom 0.179 μB."], "notes_on_the_results": {"notes": ["DFT reaches this structure both by itself and after a learned potential has taken the relaxation's first steps. No distortion of lower symmetry was looked for, except any that an order of spins or orbitals brings, so the crystal may be unstable against one.", "The crystal's relaxation began in space group C2/c with 14 atoms in the primitive cell, and ended within 0.03 Å of the higher symmetry of space group Imma.", "Through its 4 O, Ni shares corners with 12 Co. Through its 6 O, each Co shares edges with 6 Co, and corners with 6 Ni.", "Another structure of this formula, one from the Materials Project in space group R-3m, lies 3 meV per atom above the crystal, which counts as a tie, and has nearly the same volume.", "Occupations of the d shells' natural orbitals, out of 1 for each spin, with U = 2.3 eV on Co and 2.4 eV on Ni: Ni, majority 1.00, 0.99 × 4 and minority 0.99 × 2, 0.98, 0.14, 0.13; Co2, 0.99 × 3, 0.33 × 2 in both spins; Co1, majority 1.00, 0.99 × 2, 0.34, 0.32 and minority 0.99 × 3, 0.32 × 2.", "The electrons with a U may settle in several states, and this is the lowest that a search found in this cell. The orbitals with a U have less symmetry than the starting structure, and the atoms were free to follow."]}, "run_times": {"relaxation_and_ground_state": ["The learned potential PET-OMat, first guess at the structure, which DFT may not use (14 atoms): 10 s on 4 vCPUs (Intel Xeon).", "r²SCAN+U single point, 25 runs: from 7 s (14 atoms, 48 k-points, light settings) to 82 s (14 atoms, 5×5×5 k-mesh, spin-polarised, light settings) on 4 vCPUs, summing to 13 min.", "r²SCAN+U single point, 10 runs (spin-polarised): from 9 s (28 atoms, 24 k-points, light settings) to 97 s (28 atoms, 192 k-points) on 16 vCPUs, summing to 7.0 min.", "r²SCAN+U search for the lowest filling of the orbitals, 4 runs (spin-polarised, light settings): from 1.7 min (28 atoms, 15 k-points) to 9.2 min (14 atoms, 3×3×3 k-mesh) on 4 vCPUs, summing to 25 min.", "r²SCAN+U single point, 2 runs (14 atoms, spin-polarised): 64 s (5×5×5 k-mesh, light settings) and 88 s (4×4×4 k-mesh) on 4 vCPUs (Intel Xeon).", "r²SCAN+U relaxation, 5 runs (spin-polarised): from 13 s (14 atoms, 45 k-points, 10 steps) to 73 s (28 atoms, 32 k-points, 11 steps) on 16 vCPUs (AMD EPYC), summing to 2.9 min.", "r²SCAN+U single point with band energies, 2 runs (28 atoms, 192 k-points, spin-polarised): 43 s (bands at 30 k-points) and 67 s (bands at 88 k-points) on 16 vCPUs (AMD EPYC).", "Together these used 5.8 vCPU-hours."]}}